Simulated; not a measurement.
{"formula": "CrTa2O5N", "space_group": "Pmn2_1", "property": "piezoelectric response", "method": {"name": "r²SCAN+U (U = 1 eV on Cr), from the Berry phases and stresses of strained cells, the Born charges and the vibrations at Γ, at 0 K, with those charges from Berry phases, and with the electronic permittivity in HSE06, in its magnetic order and averaged over that order's domains", "program": "dft", "known_error": "In our tests of r²SCAN on three crystals like wurtzite, d₃₃ was 2 to 20% from the measured one, and a soft crystal's coefficients, or those whose electrons' and atoms' parts largely cancel, can be much further off; none of those tests was on a magnet."}, "notes": ["Perturbation theory here doesn't take r²SCAN with spin, so the electronic permittivity, on which k² and g rest in part, is HSE06's. In our tests HSE06's electronic permittivity was 5% below the measured one in MnO, and 7 to 25% below PBEsol+U's in four oxides.", "The coefficients are the independent ones of one structural domain, in Voigt's notation, with x along a and y in the plane of a and b. e is for a held strain, and d for a free crystal. Both change sign in the inverted crystal.", "The values leave out spin–orbit coupling.", "The remaining notes are on the crystal's structure and ground state.", "In our tests on oxides, the gap in r²SCAN with a U missed measured ones by 0.5 eV on average, and was about as often too wide as too narrow.", "r²SCAN+U can choose the wrong magnetic order, or give one to a crystal that really has none."], "values": {"largest_longitudinal_e_C_per_m2": 1.59, "largest_longitudinal_d_pC_per_N": 5.7, "largest_shear_d_pC_per_N": 13.1, "size_of_hydrostatic_d_pC_per_N": 2.4, "largest_longitudinal_g_mV_m_per_N": 16.4, "largest_thickness_coupling_k2_percent": 1.8, "largest_shear_thickness_coupling_k2_percent": 4.2, "largest_clamped_film_e31f_C_per_m2": 1.29, "largest_harvesting_figure_GPa": 4.7, "e_C_per_m2": {"e15": -1.55, "e24": -1.13, "e31": -0.7, "e32": -0.44, "e33": -0.61}, "d_pC_per_N": {"d15": -13.1, "d24": -5.1, "d31": -0.9, "d32": 0.2, "d33": -1.6}, "elastic_constants_GPa": {"C11": 491, "C12": 165, "C13": 167, "C22": 303, "C23": 211, "C33": 303, "C44": 223, "C55": 118, "C66": 121}}, "structure": {"cell": {"a": 9.17, "b": 4.692, "c": 4.696}, "sites": [["Cr", "2a", 0, 0.2483, 0], ["Ta", "4b", 0.1621, 0.7438, 0.4799], ["O", "2a", 0, 0.943, 0.694], ["O", "4b", 0.1678, 0.0529, 0.1956], ["O", "4b", 0.1686, 0.4458, 0.8037], ["N", "2a", 0, 0.5497, 0.3017]], "relaxed_in": "r²SCAN+U (U = 1 eV on Cr)", "starting_structure": "a calculated one from the Alexandria database"}, "ground_state": {"method": "r²SCAN+U", "program": "dft", "energy_above_hull_meV_per_atom": 41, "magnetic_order": "antiferromagnetic"}, "notes_on_the_results": {"notes": ["The longitudinal e is largest in size along (x, y, z) = (0.78, 0.00, 0.63), at −1.59 C/m². Of that, +0.07 comes from the electrons with the atoms held, and −1.66 from the atoms' shifts.", "A plate's most nearly longitudinal thickness vibration has a coupling k² of up to 1.8%, with the plate's normal along (x, y, z) = (0.63, 0.00, 0.78). Along it, the static permittivity with the cell held is 33.9, and the stiffness against stretching is 380 GPa. A shear thickness vibration's k² is up to 4.2%, with the normal along a. Its motion is along (x, y, z) = (0.00, 0.00, 1.00), with an e of 1.55 C/m² in size and a stiffness at zero field of 118 GPa. The static permittivity along that normal is 51.7.", "In a film that its substrate holds in the plane, the transverse coefficient e₃₁,f, which is the charge on its faces for a stretch in the plane, is up to 1.29 C/m² in size, with the film's normal along (x, y, z) = (0.79, 0.00, 0.62). With that normal, e₃₁,f is +1.29 C/m² for a stretch along (x, y, z) = (−0.62, 0.00, 0.79), against +0.57 for one across that. Of the +1.29, −0.20 comes from the electrons with the atoms held, and +1.49 from the atoms' shifts, to which the vibration at 227 cm⁻¹ (62% O and 24% Ta, by kinetic energy) gives +1.01. The harvesting figure e₃₁,f²/ε is up to 4.7 GPa, with the normal along (x, y, z) = (0.75, 0.00, 0.66), where e₃₁,f is 1.28 C/m² in size and the film's relative permittivity is 39.6.", "In size, the largest longitudinal d is 5.7 pC/N, along (x, y, z) = (0.79, 0.00, 0.61). The largest voltage coefficient g of a plate with electrodes on its faces, which is d over the free crystal's permittivity, both along its normal, is 16.4 mV m/N, along (x, y, z) = (0.66, 0.00, 0.75). The largest shear coefficient of any cut is 13.1 pC/N in size, with the field along a, and the shear in a plane that contains the field. The hydrostatic coefficient, which is the polarisation that an equal pressure on all sides gives, is 2.4 pC/N in size. For a field along the polar axis, in whichever sense gives the larger result, the least of the three principal strain coefficients is −0.2 pC/N. That is no further from zero than its error of 0.8 pC/N, so its sign isn't settled.", "For comparison, the crystal was relaxed again and calculated wholly in PBEsol, with a U of 2.8 eV on Cr. Its volume there is 0.6% smaller. Its gap on the k-mesh is then 1.70 eV. That gives a largest longitudinal e of 1.60 C/m² and d of 6.5 pC/N. That relaxation, and any run in PBEsol with phonons or Berry phases, count in this record's times, but not in its values."]}, "run_times": {"this_property": ["r²SCAN+U finite-difference Γ-point phonons with their ground state (36 atoms, 32 k-points, spin-polarised): 53 min on 16 vCPUs (Intel Xeon).", "r²SCAN+U single point with Berry-phase polarisation, 70 runs (36 atoms, spin-polarised): from 28 s to 3.0 min (both of those: 72 k-points) on 16 vCPUs, summing to 1.9 h.", "HSE06 single point (36 atoms, 12 k-points, spin-polarised): 2.1 min on 16 vCPUs (Intel Xeon).", "HSE06 DFPT permittivity and Born charges with their ground state (36 atoms, 12 k-points, further k-points of its own for the field's response, spin-polarised): 15 min on 32 vCPUs (Intel Xeon).", "PBEsol+U single point (36 atoms, 24 k-points, spin-polarised): 73 s on 4 vCPUs (Intel Xeon).", "PBEsol+U single point (36 atoms, 90 k-points, spin-polarised): 52 s on 16 vCPUs (Intel Xeon).", "PBEsol+U relaxation (36 atoms, 24 k-points, spin-polarised, 6 steps): 15 s on 16 vCPUs (AMD EPYC).", "PBEsol+U single point with band energies, 4 runs (36 atoms, 90 k-points, spin-polarised): from 41 s (bands at 67 k-points) to 79 s (bands at 47 k-points) on 16 vCPUs, summing to 3.9 min.", "PBEsol+U DFPT Γ-point phonons, permittivity and Born charges with their ground state (36 atoms, 32 k-points, further k-points of its own for the field's response, spin-polarised): 9.1 min on 16 vCPUs (Intel Xeon).", "PBEsol+U single point with Berry-phase polarisation, 9 runs (36 atoms, 112 k-points, spin-polarised): 30 to 92 s each on 16 vCPUs, summing to 9.1 min.", "Together these used 59 vCPU-hours."]}}